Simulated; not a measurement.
{"material": "amorphous SiO₂/largely crystalline HfO₂ with an oxide layer of 75% Cs and 25% Pb", "family": "dipole layers between amorphous silica and largely crystalline hafnia", "design": {"dopant": "Cs", "codopant": "Pb", "share": 25}, "added_cations_1e14_per_cm2": {"Cs": 5.44, "Pb": 1.81}, "method": "Learned potentials made this structure. NEP89 quenched the two films, and PET-MAD relaxed them, and then, with every mass set to 25 u, melted the middle of the stack at 5000 K, held it at 3200 K for 4.5 ps, cooled it to 1400 K in 9 ps and then to 100 K, and relaxed it. r²SCAN at 500 eV (PAW, Γ point, dipole correction) then relaxed it for up to 12 steps, towards 0.12 eV/Å. Atoms tagged 0 stayed where the potentials put them, and those tagged 2 moved as one body. The undoped stacks' and crystalline oxides' values were calculated beforehand in the DFT code, with the same PAW files. A threshold shift is the vacuum step of a blank, which is the same stack with a layer of HfO₂, less this stack's.", "check_against_measurements": "This method missed its check: for six elements, differences between mean shifts were 0.32 V off, where 0.25 was allowed and predicting no change gives 0.44. That supports a large change's direction, and not its size. The other quantities are unchecked. No measured shift was compared for Cs. No measured shift was compared for Pb.", "limits": "There is no silicon channel, gate metal or fixed charge, and the layer was put at the interface by hand. The potentials have no explicit long-range electrostatics. PET-MAD's energies favour large dipoles more than r²SCAN's do, so it probably exaggerates differences between layers. The slab's free faces can set its gap. The melt's height is fixed by an assumed volume for each oxide, which the added thickness mostly repeats.", "note": "This is one small glass. Its step scatters from glass to glass by 0.6 to 1.2 V, depending on the layer, so only the mean of many is a prediction. A state's shares are as the DFT code divides it among the atoms, and another division would give other shares.", "zero_of_the_shifts": "The blank only adds HfO₂ to HfO₂, which should shift nothing, yet its vacuum step lies 0.26 ± 0.05 V from that of the stack with no layer, for an unknown cause. So the zero of these shifts is unsure by about that much, and those from the blank were mostly more negative than the measured ones.", "threshold_shift_of_all_cells_V": {"mean": -2.036, "standard_error": 0.105, "cells": 127, "mean_from_the_stack_with_no_layer": -1.767}, "r2SCAN": {"vacuum_step_hafnia_less_silica_eV": 1.632, "slab_gap_eV": 2.413, "highest_filled_state_shares": {"Si": 0.0, "O": 0.95, "Hf": 0.05, "Pb": 0.0, "Cs": 0.0}, "lowest_empty_state_shares": {"Si": 0.24, "O": 0.65, "Hf": 0.0, "Pb": 0.02, "Cs": 0.09}, "threshold_shift_V": -3.724, "largest_force_left_eV_per_angstrom": 0.078, "dopants": {"Cs": {"effective_coordination_number": 3.81, "oxygen_bond_angstrom": 2.978, "share_of_its_oxygens_on_Si": 0.33, "share_of_its_oxygens_on_Hf": 0.67}, "Pb": {"effective_coordination_number": 3.0, "oxygen_bond_angstrom": 2.175, "share_of_its_oxygens_on_Si": 0.0, "share_of_its_oxygens_on_Hf": 1.0}}, "Si_O_Si_bridges": 47, "oxygens_on_one_Si": 2, "O_O_bonds": 0}, "structure_from_the_learned_potentials": {"cell_angstrom": [10.5, 10.5, 30.0], "elements": "Si O Si Si Si O O O O Si O O Si O O O O O Si O O Si O O Si Si O Si O Si O O O O Si O O Si O Si O O O Si Si O Si Si Si O Si O O O Si O O O O O O O O Si O O O O O Si O O O Hf Hf Hf Hf Hf Hf O Hf O Hf O O O O O Hf Hf O O O O Hf O O O Hf O O O O O Hf O O O O Hf Hf Hf Hf O O O O O O O O Hf O Hf O O O Hf O O O O Hf O O O O Hf O Hf O O Hf O Pb Cs Pb O O Cs O O O Cs Cs Cs Cs", "tags": "1111011000111011111000110010011000100100011110010011110001100100001101111212212111112121222112222111121212112122121122111121122111221122222212221111111111111", "positions_angstrom": [[8.894, 9.176, 11.604], [8.317, 0.205, 11.849], [6.274, 7.765, 11.76], [2.266, 7.273, 9.362], [8.864, 7.868, 6.262], [9.921, 2.296, 11.79], [1.559, 6.004, 10.108], [5.533, 2.681, 6.599], [7.373, 4.471, 5.959], [2.384, 2.802, 8.815], [2.609, 9.538, 12.668], [9.38, 4.194, 10.21], [4.772, 5.21, 12.796], [10.433, 10.126, 8.49], [4.414, 10.207, 10.6], [8.737, 1.369, 9.618], [8.911, 8.548, 10.104], [3.117, 1.622, 9.599], [7.836, 7.593, 9.308], [9.747, 3.645, 5.311], [7.304, 3.575, 8.404], [9.928, 2.061, 5.691], [5.985, 6.233, 12.229], [10.459, 9.161, 12.086], [4.35, 5.27, 8.719], [6.373, 3.944, 7.11], [2.176, 8.448, 10.477], [0.784, 9.171, 7.478], [3.167, 4.187, 8.6], [1.828, 5.747, 11.693], [0.872, 4.449, 12.022], [6.188, 0.344, 5.581], [8.029, 0.079, 7.426], [1.421, 7.861, 8.164], [0.133, 3.481, 10.911], [2.064, 2.247, 7.352], [4.922, 0.519, 7.933], [5.862, 3.331, 10.83], [10.311, 8.581, 6.341], [8.949, 4.845, 6.092], [3.718, 6.763, 8.799], [1.328, 7.055, 12.537], [7.79, 8.204, 12.375], [8.501, 4.612, 8.926], [4.535, 0.872, 9.491], [1.906, 10.106, 6.795], [2.13, 1.106, 6.218], [8.518, 1.685, 11.163], [5.07, 1.144, 6.433], [5.334, 5.141, 7.451], [4.205, 9.998, 12.238], [5.109, 8.626, 12.427], [5.576, 1.983, 10.021], [7.911, 5.993, 9.526], [7.746, 10.481, 5.82], [3.649, 1.097, 5.635], [9.071, 6.394, 5.587], [5.323, 4.637, 9.947], [5.224, 3.696, 12.278], [9.815, 1.931, 7.32], [0.899, 1.515, 5.22], [4.622, 0.643, 13.217], [9.45, 4.824, 7.649], [9.256, 0.728, 8.259], [8.181, 7.773, 7.747], [7.981, 8.925, 5.381], [3.381, 5.511, 11.946], [7.401, 2.86, 11.396], [8.751, 1.072, 5.103], [1.505, 8.598, 11.951], [6.442, 7.935, 10.128], [1.089, 3.024, 9.746], [1.875, 3.726, 20.892], [7.068, 9.083, 24.468], [5.273, 7.508, 19.432], [8.818, 6.499, 23.369], [5.316, 1.247, 23.366], [3.594, 4.842, 20.742], [5.316, 6.496, 23.37], [0.027, 0.828, 19.142], [7.055, 4.853, 20.764], [6.966, 0.948, 19.253], [1.909, 2.272, 19.34], [7.003, 6.224, 19.329], [1.815, 10.378, 24.837], [8.762, 3.704, 20.914], [0.071, 5.09, 22.89], [3.402, 8.7, 19.188], [0.067, 9.086, 24.468], [1.816, 6.497, 23.373], [0.064, 10.34, 22.884], [8.825, 0.983, 21.152], [8.877, 2.164, 17.303], [3.565, 10.335, 22.882], [0.067, 3.834, 24.47], [7.068, 2.36, 23.078], [1.814, 2.684, 24.894], [5.261, 6.244, 21.217], [8.882, 7.418, 19.429], [5.314, 3.695, 21.109], [7.175, 8.751, 19.105], [8.818, 7.935, 24.896], [6.95, 3.443, 19.161], [5.316, 10.376, 24.839], [7.119, 10.079, 20.726], [0.068, 7.616, 23.078], [8.725, 7.214, 17.389], [3.698, 3.443, 19.135], [8.815, 10.376, 24.843], [3.54, 10.096, 20.734], [8.818, 1.248, 23.368], [3.567, 9.083, 24.467], [0.059, 10.07, 20.738], [1.817, 7.937, 24.897], [5.306, 0.977, 21.284], [8.841, 8.938, 20.933], [7.069, 10.333, 22.883], [3.566, 7.61, 23.081], [5.33, 8.999, 20.852], [8.843, 6.21, 21.194], [0.175, 8.626, 19.197], [5.318, 2.23, 19.708], [0.066, 2.368, 23.076], [1.813, 7.492, 19.747], [1.847, 6.218, 21.294], [7.068, 7.61, 23.079], [8.814, 5.126, 24.84], [8.729, 2.257, 19.371], [3.516, 6.212, 19.236], [0.058, 3.355, 19.242], [5.317, 2.684, 24.893], [3.563, 5.083, 22.887], [0.058, 4.742, 20.766], [1.695, 2.15, 17.294], [7.064, 5.084, 22.885], [3.566, 2.361, 23.079], [5.315, 5.125, 24.842], [3.566, 3.832, 24.47], [8.818, 2.684, 24.896], [1.814, 1.249, 23.365], [1.807, 0.99, 21.114], [5.317, 7.935, 24.893], [7.067, 3.832, 24.468], [1.817, 5.127, 24.849], [7.243, 8.654, 16.876], [5.542, 4.858, 16.962], [0.023, 0.797, 16.927], [1.803, 8.948, 21.15], [5.403, 7.626, 17.401], [7.066, 1.411, 14.865], [4.571, 5.19, 14.333], [0.172, 6.123, 19.286], [3.673, 0.94, 19.233], [8.621, 5.415, 13.271], [10.407, 4.776, 16.829], [3.32, 9.096, 16.28], [2.795, 2.54, 14.359]]}, "structure_after_r2SCAN": {"cell_angstrom": [10.5, 10.5, 30.0], "elements": "Si O Si Si Si O O O O Si O O Si O O O O O Si O O Si O O Si Si O Si O Si O O O O Si O O Si O Si O O O Si Si O Si Si Si O Si O O O Si O O O O O O O O Si O O O O O Si O O O Hf Hf Hf Hf Hf Hf O Hf O Hf O O O O O Hf Hf O O O O Hf O O O Hf O O O O O Hf O O O O Hf Hf Hf Hf O O O O O O O O Hf O Hf O O O Hf O O O O Hf O O O O Hf O Hf O O Hf O Pb Cs Pb O O Cs O O O Cs Cs Cs Cs", "tags": "1111011000111011111000110010011000100100011110010011110001100100001101111212212111112121222112222111121212112122121122111121122111221122222212221111111111111", "positions_angstrom": [[8.903, 9.154, 11.609], [8.332, 0.182, 11.829], [6.294, 7.691, 11.757], [2.26, 7.266, 9.367], [8.864, 7.868, 6.262], [9.935, 2.268, 11.766], [1.496, 6.022, 10.084], [5.533, 2.681, 6.599], [7.373, 4.471, 5.959], [2.384, 2.802, 8.815], [2.637, 9.563, 12.623], [9.389, 4.165, 10.192], [4.713, 5.206, 12.732], [10.433, 10.126, 8.49], [4.426, 10.151, 10.53], [8.731, 1.354, 9.61], [8.925, 8.533, 10.098], [3.104, 1.601, 9.582], [7.851, 7.576, 9.318], [9.747, 3.645, 5.311], [7.304, 3.575, 8.404], [9.928, 2.061, 5.691], [6.014, 6.169, 12.25], [10.472, 9.134, 12.081], [4.35, 5.27, 8.719], [6.373, 3.944, 7.11], [2.176, 8.44, 10.47], [0.784, 9.171, 7.478], [3.167, 4.187, 8.6], [1.836, 5.747, 11.662], [0.895, 4.448, 12.018], [6.188, 0.344, 5.581], [8.029, 0.079, 7.426], [1.421, 7.861, 8.164], [0.133, 3.483, 10.93], [2.064, 2.247, 7.352], [4.922, 0.519, 7.933], [5.861, 3.322, 10.835], [10.311, 8.581, 6.341], [8.949, 4.845, 6.092], [3.718, 6.763, 8.799], [1.394, 7.051, 12.543], [7.788, 8.19, 12.363], [8.51, 4.596, 8.936], [4.531, 0.864, 9.492], [1.906, 10.106, 6.795], [2.13, 1.106, 6.218], [8.519, 1.67, 11.169], [5.07, 1.144, 6.433], [5.334, 5.141, 7.451], [4.245, 9.934, 12.178], [5.07, 8.523, 12.353], [5.555, 1.989, 9.993], [7.927, 5.981, 9.501], [7.746, 10.481, 5.82], [3.649, 1.097, 5.635], [9.071, 6.394, 5.587], [5.341, 4.624, 9.92], [5.169, 3.681, 12.247], [9.815, 1.931, 7.32], [0.899, 1.515, 5.22], [4.762, 0.58, 13.093], [9.45, 4.824, 7.649], [9.256, 0.728, 8.259], [8.181, 7.773, 7.747], [7.981, 8.925, 5.381], [3.415, 5.537, 11.734], [7.388, 2.828, 11.365], [8.751, 1.072, 5.103], [1.528, 8.592, 11.958], [6.454, 7.892, 10.121], [1.103, 3.032, 9.754], [2.184, 3.053, 20.444], [7.375, 8.417, 24.006], [5.574, 6.865, 19.008], [9.125, 5.833, 22.907], [5.623, 0.582, 22.905], [3.893, 4.18, 20.296], [5.623, 5.831, 22.908], [0.301, 0.173, 18.694], [7.358, 4.208, 20.295], [7.27, 0.287, 18.76], [2.214, 1.601, 18.928], [7.319, 5.582, 18.841], [2.122, 9.712, 24.376], [9.063, 3.047, 20.442], [0.378, 4.425, 22.428], [3.718, 8.041, 18.763], [0.374, 8.42, 24.007], [2.123, 5.832, 22.912], [0.371, 9.674, 22.423], [9.118, 0.322, 20.68], [9.221, 1.559, 16.851], [3.872, 9.669, 22.421], [0.374, 3.168, 24.009], [7.375, 1.694, 22.617], [2.122, 2.018, 24.432], [5.574, 5.58, 20.734], [9.19, 6.768, 18.973], [5.621, 3.038, 20.652], [7.492, 8.107, 18.684], [9.125, 7.269, 24.434], [7.243, 2.799, 18.674], [5.623, 9.71, 24.378], [7.431, 9.444, 20.289], [0.375, 6.95, 22.617], [9.005, 6.67, 16.854], [3.996, 2.78, 18.674], [9.122, 9.711, 24.382], [3.853, 9.436, 20.295], [9.125, 0.582, 22.907], [3.874, 8.418, 24.005], [0.361, 9.395, 20.289], [2.124, 7.272, 24.436], [5.625, 0.312, 20.812], [9.154, 8.263, 20.474], [7.376, 9.668, 22.421], [3.873, 6.944, 22.62], [5.646, 8.341, 20.406], [9.149, 5.548, 20.707], [0.485, 7.98, 18.72], [5.628, 1.584, 19.265], [0.373, 1.702, 22.614], [2.117, 6.839, 19.289], [2.143, 5.543, 20.813], [7.375, 6.944, 22.618], [9.121, 4.46, 24.379], [9.041, 1.615, 18.94], [3.825, 5.548, 18.77], [0.383, 2.702, 18.794], [5.624, 2.018, 24.431], [3.87, 4.417, 22.425], [0.366, 4.097, 20.317], [2.018, 1.418, 16.856], [7.371, 4.418, 22.423], [3.873, 1.695, 22.618], [5.622, 4.459, 24.381], [3.872, 3.166, 24.009], [9.125, 2.019, 24.434], [2.121, 0.584, 22.903], [2.12, 0.32, 20.63], [5.624, 7.269, 24.432], [7.374, 3.166, 24.007], [2.124, 4.461, 24.388], [7.487, 8.192, 16.524], [5.576, 4.332, 16.594], [0.298, 0.106, 16.495], [2.103, 8.279, 20.692], [5.697, 7.082, 16.962], [7.1, 1.134, 15.084], [4.3, 5.214, 14.221], [0.464, 5.468, 18.809], [4.002, 0.266, 18.76], [8.742, 5.877, 14.098], [10.928, 4.078, 16.444], [3.738, 9.048, 16.133], [2.884, 2.33, 14.199]]}, "run_times": ["melt and quench of 2 cells with the learned potential PET-MAD, 64 runs (157 atoms): 2,016 to 4,639 s each on 4 vCPUs (AMD EPYC, Intel Xeon).", "r²SCAN relaxation, 127 runs (157 atoms): 111 to 1,214 s each on 16 vCPUs (AMD EPYC, Intel Xeon).", "HSE06 single point, 4 runs (157 atoms): 427 to 659 s each on 16 vCPUs (AMD EPYC)."]}